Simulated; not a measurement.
{"formula": "CuAuSeS3", "space_group": "P2_1/m", "property": "surface energy and band edges", "of": {"face": "(1 0 -2)", "termination": "half a plane of Se2S4, with S at 0.56 Å beneath it as cut"}, "method": {"name": "r²SCAN on a slab, with HSE06 for the band edges that are marked so", "program": "dft", "known_error": "In our tests on ten faces, ionisation energies were on average 0.4 eV off in HSE06 and 0.8 in r²SCAN, and up to 1.1 and 1.7 too low (MgO), and seven faces' affinities 0.3 and 0.4 eV off on average, and up to 0.9 and 1.2; the surface energy is untested."}, "notes": ["The cut leaves half of one plane on each side, and a face that ends in a whole plane can have very different values.", "The slab is bare and stoichiometric. A learned potential (PET-OMat) chose its cut and starting positions, from which r²SCAN relaxed it, with its middle held. A reconstruction may have been missed.", "The values leave out spin–orbit coupling.", "The remaining notes are on the crystal's structure and ground state.", "r²SCAN puts Cu's and Ag's filled d levels too high, so such a compound's gap is typically 0.6 to 1.1 eV too narrow, and can close."], "values": {"surface_energy_J_per_m2": 0.25, "ionisation_energy_eV": 5.66, "electron_affinity_eV": 5.14, "ionisation_energy_hse06_eV": 6.13, "electron_affinity_hse06_eV": 5.08, "gap_at_face_eV": 0.52, "tensile_surface_stress_averaged_over_directions_N_per_m": -0.1, "outer_atoms_move_out_from_slab_middle_A": {"S": 0.16, "Se": 0.1}}, "structure": {"cell": {"a": 4.621, "b": 6.937, "c": 7.746, "beta": 96.67}, "sites": [["Cu", "2e", 0.4333, 0.25, 0.3497], ["Au", "2a", 0, 0, 0], ["Se", "2e", 0.6463, 0.25, 0.0762], ["S", "2e", 0.5919, 0.25, 0.6392], ["S", "4f", 0.1271, 0.5137, 0.3071]], "relaxed_in": "r²SCAN", "starting_structure": "a calculated one from the Open Quantum Materials Database", "slab": {"atoms": 72, "thickness_A": 18.8, "surface_cell": {"a": 6.94, "b": 11.35, "gamma": 90.0}}}, "ground_state": {"method": "r²SCAN", "program": "dft", "energy_above_hull_meV_per_atom": 47, "magnetic_order": "none"}, "notes_on_the_results": {"notes": ["The cut breaks 2.5 Cu–S (2.28 Å) and 2.5 Cu–Se (2.44 Å) bonds per nm², besides 5.1 Au–Se (3.44 Å) contacts, for the two new faces together."]}, "run_times": {"this_property": ["The learned potential PET-OMat, first guess at the structure, which DFT may not use (12 atoms): 9 s on 4 vCPUs (Intel Xeon).", "The learned potential PET-OMat, screening and relaxations of candidate slabs, 3 runs (at most 128 atoms): from 39 s (1 face) to 11 min (15 faces) on 16 vCPUs, summing to 14 min.", "r²SCAN relaxation in a fixed cell, 6 runs (cell with vacuum): from 23 s (36 atoms, 12 k-points, 7 steps) to 69 s (72 atoms, 8 k-points, 7 steps) on 16 vCPUs, summing to 3.9 min.", "r²SCAN single point, 7 runs (cell with vacuum): from 13 s (24 atoms, 35 k-points) to 52 s (60 atoms, 20 k-points) on 16 vCPUs, summing to 3.2 min.", "r²SCAN single point, 5 runs: from 21 s (12 atoms, 175 k-points) to 41 s (36 atoms, 6 k-points, cell with vacuum) on 4 vCPUs (Intel Xeon), summing to 2.3 min.", "r²SCAN single point with band energies, 3 runs (cell with vacuum): from 52 s (36 atoms, 35 k-points, bands at 22 k-points) to 81 s (72 atoms, 15 k-points, bands at 14 k-points) on 16 vCPUs, summing to 3.3 min.", "r²SCAN single point with band energies, 2 runs (12 atoms, bands at 1 k-point): 17 s (84 k-points) and 22 s (72 k-points) on 4 vCPUs (Intel Xeon).", "HSE06 single point with band energies (12 atoms, 72 k-points, bands at 5 k-points): 31 s on 16 vCPUs (AMD EPYC).", "HSE06 single point, 3 runs (cell with vacuum): from 46 s (24 atoms, 12 k-points) to 4.8 min (48 atoms, 6 k-points) on 16 vCPUs, summing to 8.6 min.", "Together these used 9.0 vCPU-hours.", "These runs were for 3 cuts of its faces together."]}}